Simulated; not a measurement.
{"formula": "ScRh3C", "space_group": "Pm-3m", "property": "shifts of the vibrations at Γ with pressure", "method": {"name": "harmonic modes at Γ, from force constants by perturbation theory in r²SCAN, in cells with 2% less and more volume, with the shape and atoms relaxed", "program": "The DFT code, with our own scripts for the modes and their slopes", "known_error": "In our only test on a metal, Sb, the slope was nearly twice the measured one, while in 14 insulators without moments, half of 62 measured slopes, all under 10 cm⁻¹ per GPa, were met within 0.4."}, "notes": ["A Grüneisen parameter is −d ln ν/d ln V, and a slope is that times the frequency over the bulk modulus, both at zero pressure and 0 K.", "In our tests, two codes' Grüneisen parameters differed by up to 0.15 for lines above 170 cm⁻¹, and mostly by up to 0.4 for those from 90 to 150, and none under 90 was compared. For a line near 90 cm⁻¹ that pressure softens fast, they were −5.9 and −4.4.", "In our tests on 20 non-magnetic metals in r²SCAN, 1.5 times the k-points along each axis changed the highest line's Grüneisen parameter by 3% or less in 18, and by 10 and 14% in the other two.", "The k-points can move a metal's low modes far: in our tests a denser mesh raised one by half in one metal, and made a large imaginary one real in another."], "caution": "Some of these results are doubtful; see the notes after them.", "values": {"highest_mode_slope_cm-1_per_GPa": 6.8, "highest_mode_gruneisen_parameter": 4.01, "least_gruneisen_parameter_of_modes_from_50_cm-1": 1.2, "modes": [{"frequency_cm-1": 120, "symmetry": "T1u", "allowed_in": "infrared", "gruneisen_parameter": 1.2, "slope_cm-1_per_GPa": 0.6, "kinetic_energy_and_motion": "Rh 83%, C 17%"}, {"frequency_cm-1": 135, "symmetry": "T2u", "allowed_in": "neither Raman nor infrared", "gruneisen_parameter": 1.7, "slope_cm-1_per_GPa": 1.0, "kinetic_energy_and_motion": "Rh 100%"}, {"frequency_cm-1": 182, "symmetry": "T1u", "allowed_in": "infrared", "gruneisen_parameter": 2.68, "slope_cm-1_per_GPa": 2.1, "kinetic_energy_and_motion": "Sc 87%"}, {"frequency_cm-1": 391, "symmetry": "T1u", "allowed_in": "infrared", "gruneisen_parameter": 4.01, "slope_cm-1_per_GPa": 6.8, "kinetic_energy_and_motion": "C 80%, Rh 20%; stretches Rh–C"}], "bulk_modulus_GPa": 231}, "structure": {"cell": {"a": 4.069}, "sites": [["Sc", "1a", 0, 0, 0], ["Rh", "3c", 0, 0.5, 0.5], ["C", "1b", 0.5, 0.5, 0.5]], "relaxed_in": "r²SCAN", "starting_structure": "a calculated one from the Materials Project"}, "ground_state": {"method": "r²SCAN", "program": "dft", "energy_above_hull_meV_per_atom": 75, "magnetic_order": "none"}, "notes_on_the_results": {"notes": ["If it's really a metal, free electrons largely hide the infrared lines.", "A separate calculation of its harmonic spectrum, by frozen waves, found no imaginary mode at its own wavevectors."]}, "run_times": {"this_property": ["r²SCAN relaxation in a fixed cell, 3 runs (5 atoms, 1,372 k-points, 1 step): 8 to 9 s each on 4 vCPUs (AMD EPYC), summing to 26 s.", "r²SCAN DFPT Γ-point phonons with their ground state, 3 runs (5 atoms, 1,372 k-points): 1.9 to 2.1 min each on 16 vCPUs (AMD EPYC), summing to 6.0 min.", "Together these used 97 vCPU-minutes."]}}